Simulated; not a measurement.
{"fragment": "Al(CH3)F", "formula": "AlCH3F", "face": "D0₂₃-ZrAl₃(110)", "about": "Part of a network of reactions for the thermal atomic layer deposition of ZrAl3 on itself. The slab was cut from the crystal at rev-vdW-DF2's lattice (a = 4.007, c = 17.296 Å), and is 8.6 Å thick, with its lowest 57% of atoms held and Al outermost. In rev-vdW-DF2 it had the lowest surface energy of 26 endings of 5 low-index faces that aren't polar, each in its smallest cell, at chemical potentials midway between those of the film's equilibria with its two neighbouring solids. In rev-vdW-DF2's tests of this slab with Cl, CO and an adatom, a finer k-mesh than the energies' moved an energy of adsorption by up to 0.03 eV (1.9%), a wider cell (where the site was the same) by 0.01 eV (0.7%), and more held layers by 0.05 eV (3.6%), where the percentages are of those energies' mean size. The film is taken to be this form of the crystal, though it may grow in another, or be amorphous.", "method": "Plane-wave PAW DFT. rev-vdW-DF2 made the structures and vibrations, from starts that learned potentials proposed, and r²SCAN+rVV10, optB88-vdW and RPBE are single points on those structures. optB88-vdW is close kin to rev-vdW-DF2, so their agreement shows little, and RPBE has no dispersion, so it binds large fragments too weakly. A star marks what is adsorbed. Each fragment is alone in its cell on a clean face, where a film that grows is crowded and rough. Energies are electronic, with no zero-point energy unless they say so. The slab is Al66Zr18, with its lowest 48 atoms held, in a cell of 1.47 nm² by 25 Å, with a dipole correction. Its k-mesh is 2×2 shifted for structures and 3×3 shifted for energies, which are extrapolated from a Gaussian smearing of 0.2 eV. Each energy had a search for lower electronic states. rev-vdW-DF2's also tested for a magnet, and the other methods have spin only where it found one. Free molecules and solids were relaxed in rev-vdW-DF2 too, in cells and meshes of their own, and each method has one cutoff for them and the slab. Atoms count as bonded within 1.22 times the sum of their covalent radii plus 0.1 Å, and hollows of different stacking aren't told apart. Wavenumbers are with the slab held still, so by the reduced mass the stretch of a bond to one of its atoms is too low, by up to about half where that atom is much the lighter.", "search": "The learned potential PET-MAD relaxed 112 starts, which were made by docking it at random sites. It then tried 64 changes to the lowest. Another learned potential relaxed 144 more starts. DFT relaxed 2 of the proposed structures.", "known_errors": ["Against 9 binding energies of H, O and small molecules on Ru, Rh and Ir, derived from measurements, the mean absolute error was 0.33 eV (29% of the mean size) in rev-vdW-DF2, 0.49 (43%) in r²SCAN+rVV10, 0.33 (29%) in optB88-vdW and 0.29 (25%) in RPBE. In rev-vdW-DF2, all of them were too strong. RPBE's error is mostly that of NH₃ and two alkanes, which it binds too weakly or not at all. In rev-vdW-DF2, 7 differences between them of over 0.2 eV (0.61 on average) were 25% off, and 100% had the right sign. So rev-vdW-DF2 missed our pass mark (0.2 eV and 25%, with differences under 50% off and 85% right in sign). Trends between faces are barely tested. No measured case had a halogen, a precursor or a large ligand, or was on Mo or a compound.", "In all 26 whole reactions that were checked against tabulated enthalpies (of metal halides, carbonyls and RuO₄), all four methods put the way from the gaseous precursor to the film too far uphill, by a mean 1.6 to 1.9 eV a molecule (47% to 57% of the mean size). Their spread doesn't show this error, and how it's shared among the steps is unknown.", "A random 75 early fragments were searched again, about three times as hard and from another seed. In rev-vdW-DF2 that found a state over 0.1 eV lower (3% of a mean formation energy) in 6 of them, by at most 0.8 eV. The larger ones among them had had about 50 to 65 starts on PET-MAD, where later ones have 112."], "first_starts_that_became_something_else_on_PET-MAD": {"AlF* + CH3*": 3, "Al(CH3)* + F*": 2}, "formation_energy_eV": {"reaction": "Al(solid) + CH4(g) + HF(g) → Al(CH3)F* + H2(g)", "rev-vdW-DF2": -1.92, "r²SCAN+rVV10": -1.99, "optB88-vdW": -2.1, "RPBE": -1.42, "range": "0.68 eV, 37% of their mean size (0.18 eV without RPBE)", "signs": "agree"}, "in_rev-vdW-DF2": {"bonded": "Al to 4 Al and 1 Zr; F to 1 Al", "bonds_to_the_slab_Å": {"Al1–Zr(s)": [2.81], "Al1–Al(s)": [2.85, 2.93, 3.05, 3.16], "F6–Al(s)": [1.88]}, "own_bonds_Å": {"Al1–C2": 1.96, "C2–H3": 1.1, "C2–H4": 1.1, "C2–H5": 1.1, "Al1–F6": 1.87}, "bader_charge_e": -0.54, "bader_charges_e": {"Al1": 1.16, "C2": -0.72, "H3": 0.01, "H4": 0.0, "H5": -0.0, "F6": -0.98}, "work_function_eV": {"clean": 4.21, "with_it": 4.27}, "d_band_centre_of_the_bonded_atoms_when_clean_eV": 1.24, "largest_move_of_a_slab_atom_Å": 0.18, "poses_and_their_eV_above_it_on_the_structures_mesh": [["Al to 4 Al and 1 Zr; F to 1 Al", 0.0], ["Al to 3 Al and 1 Zr; F to 1 Al", 0.05]], "structure_Å": "Al1 0.00 0.00 1.30; C2 0.24 0.76 3.09; H3 1.04 0.24 3.63; H4 -0.68 0.65 3.69; H5 0.48 1.83 3.06; F6 0.09 -1.85 1.60; Zr(s) -0.20 0.28 -1.49; Al(s) -0.73 2.78 -0.01; Al(s) -2.68 0.71 0.04; Al(s) 2.42 -0.24 -0.33; Al(s) 0.34 -2.41 -0.17"}, "run_times": ["a search for a fragment's poses with the learned potential PET-MAD (90 atoms): 546 s on 16 vCPUs (AMD EPYC).", "relaxations with a learned potential, and not DFT (90 atoms): 23 s on one shared H100.", "rev-vdW-DF2 relaxation of a slab, 3 runs (84 to 90 atoms): 34 to 265 s each on 16 vCPUs (AMD EPYC, Intel Xeon).", "rev-vdW-DF2 single point on a slab, with a search for lower electronic states, 4 runs (84 to 90 atoms): 63 to 554 s each on 16 vCPUs (AMD EPYC, Intel Xeon).", "r²SCAN+rVV10 single point on a slab, with a search for lower electronic states, 2 runs (84 to 90 atoms): 96 to 99 s each on 16 vCPUs (AMD EPYC).", "optB88-vdW single point on a slab, with a search for lower electronic states, 2 runs (84 to 90 atoms): 54 to 56 s each on 16 vCPUs (AMD EPYC).", "RPBE single point on a slab, with a search for lower electronic states, 2 runs (84 to 90 atoms): 31 to 43 s each on 16 vCPUs (AMD EPYC).", "rev-vdW-DF2 force constants of an adsorbate by finite differences in the DFT code (90 atoms): 565 s on 16 vCPUs (Intel Xeon)."]}